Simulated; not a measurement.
{"formula": "Y2Pd3CuGe4", "space_group": "P-4m2", "property": "plasma frequency and Fermi velocity", "method": {"name": "r²SCAN", "program": "The DFT code and BoltzTraP2 26.3.1", "known_error": "In our tests on 28 metals, its plasma frequencies missed the measured ones by 13% in the median and were mostly too high, most of all in the magnets Fe and FeSn, at 1.7 and 2.6 times the measured."}, "notes": ["BoltzTraP2 interpolated the bands from 276 irreducible k-points. The sums over the Fermi surface are at 300 K, without spin–orbit coupling. The plasma frequency is Drude's, unscreened. All electrons are taken to have one mean free path λ, which isn't calculated. Correlations that make electrons heavier are left out."], "structure": {"cell": {"a": 4.15, "c": 10.452}, "sites": [["Y", "2g", 0, 0.5, 0.2401], ["Pd", "1a", 0, 0, 0], ["Pd", "2g", 0, 0.5, 0.6356], ["Cu", "1b", 0.5, 0.5, 0], ["Ge", "1c", 0.5, 0.5, 0.5], ["Ge", "1d", 0, 0, 0.5], ["Ge", "2g", 0, 0.5, 0.8684]], "relaxed_in": "r²SCAN", "starting_structure": "a calculated one from the Alexandria database"}, "values": {"plasma_frequency_eV": 5.25, "rms_fermi_velocity_1e5_m_per_s": 7.02, "resistivity_times_mean_free_path_1e-16_ohm_m2": 13.1, "lowest_plasma_frequency_eV": 4.76, "highest_plasma_frequency_eV": 5.48, "resistivity_times_mean_free_path_along_best_axis_1e-16_ohm_m2": 11.9, "resistivity_times_mean_free_path_along_worst_axis_1e-16_ohm_m2": 16.1}, "ground_state": {"method": "r²SCAN", "program": "dft", "energy_above_hull_meV_per_atom": 42, "magnetic_order": "none"}, "notes_on_the_results": {"notes": ["The plasma frequency is 5.48 eV in the ab plane and 4.76 along c, with a root mean square of 5.25. On their own k-mesh, these sums have 0.39 states per eV and atom at the Fermi level.", "The resistivity times λ is 11.9 × 10⁻¹⁶ Ω m² in the ab plane and 16.1 along c, with a harmonic mean of 13.1."]}, "run_times": {"this_property": ["r²SCAN single point with band energies (10 atoms, 256 k-points, bands at 50 k-points): 22 s on 4 vCPUs (AMD EPYC).", "r²SCAN single point with band energies, 4 runs (10 atoms, 256 k-points): from 13 s (bands at 126 k-points) to 40 s (bands at 320 k-points) on 16 vCPUs (AMD EPYC), summing to 96 s.", "BoltzTraP2, band interpolation and Boltzmann transport, 3 runs (10 atoms, 6 bands): from 7 s (50 irreducible k-points) to 8 s (276 irreducible k-points) on 4 vCPUs (Intel Xeon), summing to 23 s.", "Together these used 29 vCPU-minutes."]}}